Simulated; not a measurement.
{"series": "Ions by the loss of Cl from MCl3(NMe2), in the gas", "what_changes": "the central atom, M", "about": "These values are gathered from the members' own records, and the series may have further members that aren't given here. A pair of members is compared in the methods that have both. The methods disagree on it if two put it in opposite orders, each by more than any stated margin, and it's otherwise too close to tell if one is within that margin. Signs are counted likewise. A percentage is null where the mean size is within the margin. Agreement between methods doesn't show that they're right.", "quantities": [{"quantity": "the threshold at 0 K of dissociative attachment, with the electron on what is lost, in eV", "methods_and_checks": ["A threshold is the least energy that an electron has to bring for the parts at rest, with no barrier or resonance calculated, and a negative one means that the step gives out energy. Single points in PySCF, in a triple-zeta basis with diffuse functions (quadruple zeta for CCSD(T)), on ωB97X-D3(BJ) structures, with a shared spin–orbit shift and, unless the value is vertical, zero-point energy. A member may never have been made. Each ion has the lowest form that any start reached. Other isomers weren't searched for, and may lie lower. Thresholds of attachment aren't checked against measurements."], "members": [{"member": "e⁻ + TiCl3(NMe2) → TiCl2(NMe2) + Cl⁻", "note": "ωB97M-V is 0.41 eV from CCSD(T) for this value, so the main value is unsure.", "ωB97M-V": 0.35, "PBE0-D3(BJ)": 0.55, "r²SCAN-D4": 0.81, "B2GP-PLYP-D3(BJ)": 0.81, "CCSD(T)": 0.75}, {"member": "e⁻ + ZrCl3(NMe2) → ZrCl2(NMe2) + Cl⁻", "ωB97M-V": 1.41, "PBE0-D3(BJ)": 1.44, "r²SCAN-D4": 1.45, "B2GP-PLYP-D3(BJ)": 1.55, "CCSD(T)": 1.48}, {"member": "e⁻ + HfCl3(NMe2) → HfCl2(NMe2) + Cl⁻", "ωB97M-V": 1.73, "PBE0-D3(BJ)": 1.72, "r²SCAN-D4": 1.72, "B2GP-PLYP-D3(BJ)": 1.82, "CCSD(T)": 1.75}, {"member": "e⁻ + VCl3(NMe2) → VCl2(NMe2) + Cl⁻", "note": "In the reference determinant of CCSD(T), VCl3(NMe2) is a mixture of spins (⟨S²⟩ is 1.02, against 0.75 for a pure doublet), which makes CCSD(T) and B2GP-PLYP-D3(BJ) less sure.", "ωB97M-V": -0.3, "PBE0-D3(BJ)": -0.1, "r²SCAN-D4": 0.24, "B2GP-PLYP-D3(BJ)": -0.61, "CCSD(T)": 0.01}, {"member": "e⁻ + TaCl3(NMe2) → TaCl2(NMe2) + Cl⁻", "note": "The methods disagree on the spin of TaCl2(NMe2): the triplet is lower in PBE0-D3(BJ), by up to 0.02 eV. The relaxed TaCl2(NMe2) is taken as the singlet in every method. In ωB97M-V, TaCl2(NMe2) is a mixture of spins (⟨S²⟩ is 0.37, against 0.00 for a pure singlet), and no energy is corrected for that.", "ωB97M-V": 0.97, "PBE0-D3(BJ)": 1.15, "r²SCAN-D4": 1.11, "B2GP-PLYP-D3(BJ)": 1.14, "CCSD(T)": 0.99}, {"member": "e⁻ + MoCl3(NMe2) → MoCl2(NMe2) + Cl⁻", "ωB97M-V": -0.21, "PBE0-D3(BJ)": -0.09, "r²SCAN-D4": 0.05, "B2GP-PLYP-D3(BJ)": 0.01, "CCSD(T)": -0.13}, {"member": "e⁻ + SiCl3(NMe2) → SiCl2(NMe2) + Cl⁻", "ωB97M-V": 1.22, "PBE0-D3(BJ)": 1.09, "r²SCAN-D4": 1.01, "B2GP-PLYP-D3(BJ)": 1.15, "CCSD(T)": 1.22}, {"member": "e⁻ + GeCl3(NMe2) → GeCl2(NMe2) + Cl⁻", "ωB97M-V": 0.2, "PBE0-D3(BJ)": 0.16, "r²SCAN-D4": 0.04, "B2GP-PLYP-D3(BJ)": 0.24, "CCSD(T)": 0.32}, {"member": "e⁻ + SnCl3(NMe2) → SnCl2(NMe2) + Cl⁻", "ωB97M-V": -0.29, "PBE0-D3(BJ)": -0.34, "r²SCAN-D4": -0.48, "B2GP-PLYP-D3(BJ)": -0.29, "CCSD(T)": -0.16}], "agreement": {"margin": 0.05, "all methods": {"on_each_member's_sign": {"agree": 6, "disagree": 1, "too_close_to_tell": 2}, "on_each_pair's_order": {"agree": 30, "disagree": 4, "too_close_to_tell": 2}}, "PBE0-D3(BJ) against ωB97M-V": {"on_each_member's_sign": {"agree": 9, "disagree": 0}, "on_each_pair's_order": {"agree": 33, "disagree": 1, "too_close_to_tell": 2}, "mean_difference": 0.0556, "mean_absolute_difference_as_percent_of_the_mean_size": 14.4, "mean_absolute_difference_in_changes_between_members_as_percent_of_their_mean_size": 15.7}, "r²SCAN-D4 against ωB97M-V": {"on_each_member's_sign": {"agree": 6, "disagree": 1, "too_close_to_tell": 2}, "on_each_pair's_order": {"agree": 31, "disagree": 3, "too_close_to_tell": 2}, "mean_difference": 0.0967, "mean_absolute_difference_as_percent_of_the_mean_size": 30.1, "mean_absolute_difference_in_changes_between_members_as_percent_of_their_mean_size": 35.3}, "B2GP-PLYP-D3(BJ) against ωB97M-V": {"on_each_member's_sign": {"agree": 8, "disagree": 0, "too_close_to_tell": 1}, "on_each_pair's_order": {"agree": 34, "disagree": 0, "too_close_to_tell": 2}, "mean_difference": 0.0822, "mean_absolute_difference_as_percent_of_the_mean_size": 22.5, "mean_absolute_difference_in_changes_between_members_as_percent_of_their_mean_size": 26.1}, "CCSD(T) against ωB97M-V": {"on_each_member's_sign": {"agree": 8, "disagree": 0, "too_close_to_tell": 1}, "on_each_pair's_order": {"agree": 33, "disagree": 1, "too_close_to_tell": 2}, "mean_difference": 0.128, "mean_absolute_difference_as_percent_of_the_mean_size": 17.2, "mean_absolute_difference_in_changes_between_members_as_percent_of_their_mean_size": 16.3}}}, {"quantity": "the threshold at 0 K of dissociative ionisation, in eV", "methods_and_checks": ["A threshold is the least energy that an electron has to bring for the parts at rest, with no barrier or resonance calculated, and a negative one means that the step gives out energy. Single points in PySCF, in a triple-zeta basis with diffuse functions (quadruple zeta for CCSD(T)), on ωB97X-D3(BJ) structures, with a shared spin–orbit shift and, unless the value is vertical, zero-point energy. A member may never have been made. Each ion has the lowest form that any start reached. Other isomers weren't searched for, and may lie lower. The check that follows covers only the members that are marked as within it. On 16 measured thresholds of dissociative ionisation (of halomethanes, three hydrides and three carbonyls), ωB97M-V is off by a mean of 0.25 eV (2.1%), which passes the limit of 3% that was set beforehand, as do its trends."], "members": [{"member": "e⁻ + TiCl3(NMe2) → TiCl2(NMe2)⁺ + Cl + 2 e⁻", "ωB97M-V": 11.71, "PBE0-D3(BJ)": 11.68, "r²SCAN-D4": 11.75, "B2GP-PLYP-D3(BJ)": 11.66, "CCSD(T)": 11.75}, {"member": "e⁻ + ZrCl3(NMe2) → ZrCl2(NMe2)⁺ + Cl + 2 e⁻", "ωB97M-V": 11.82, "PBE0-D3(BJ)": 11.74, "r²SCAN-D4": 11.79, "B2GP-PLYP-D3(BJ)": 11.8, "CCSD(T)": 11.82}, {"member": "e⁻ + HfCl3(NMe2) → HfCl2(NMe2)⁺ + Cl + 2 e⁻", "ωB97M-V": 12.12, "PBE0-D3(BJ)": 12.03, "r²SCAN-D4": 12.12, "B2GP-PLYP-D3(BJ)": 12.09, "CCSD(T)": 12.08}, {"member": "e⁻ + VCl3(NMe2) → VCl2(NMe2)⁺ + Cl + 2 e⁻", "note": "In the reference determinant of CCSD(T), VCl3(NMe2) is a mixture of spins (⟨S²⟩ is 1.02, against 0.75 for a pure doublet), which makes CCSD(T) and B2GP-PLYP-D3(BJ) less sure. In ωB97M-V, VCl2(NMe2)⁺ is a mixture of spins (⟨S²⟩ is 0.98, against 0.75 for a pure doublet), and no energy is corrected for that.", "ωB97M-V": 11.37, "PBE0-D3(BJ)": 11.34, "r²SCAN-D4": 11.36, "B2GP-PLYP-D3(BJ)": 11.18, "CCSD(T)": 11.48}, {"member": "e⁻ + TaCl3(NMe2) → TaCl2(NMe2)⁺ + Cl + 2 e⁻", "ωB97M-V": 11.12, "PBE0-D3(BJ)": 11.06, "r²SCAN-D4": 11.03, "B2GP-PLYP-D3(BJ)": 11.01, "CCSD(T)": 10.99}, {"member": "e⁻ + MoCl3(NMe2) → MoCl2(NMe2)⁺ + Cl + 2 e⁻", "note": "In the reference determinant of B2GP-PLYP-D3(BJ), MoCl2(NMe2)⁺ is a mixture of spins (⟨S²⟩ is 2.26, against 2.00 for a pure triplet), which makes B2GP-PLYP-D3(BJ) less sure.", "ωB97M-V": 11.11, "PBE0-D3(BJ)": 11.05, "r²SCAN-D4": 11.07, "B2GP-PLYP-D3(BJ)": 11.18, "CCSD(T)": 11.04}, {"member": "e⁻ + SiCl3(NMe2) → SiCl2(NMe2)⁺ + Cl + 2 e⁻", "ωB97M-V": 11.36, "PBE0-D3(BJ)": 11.34, "r²SCAN-D4": 11.33, "B2GP-PLYP-D3(BJ)": 11.24, "CCSD(T)": 11.34}, {"member": "e⁻ + GeCl3(NMe2) → GeCl2(NMe2)⁺ + Cl + 2 e⁻", "note": "In ωB97M-V the form found of GeCl2(NMe2)⁺ lies 0.46 eV above GeCl2 and NMe2⁺ (rearranged), so it's at best metastable, and a loose complex of those would be lower.", "ωB97M-V": 11.15, "PBE0-D3(BJ)": 11.1, "r²SCAN-D4": 11.12, "B2GP-PLYP-D3(BJ)": 11.05, "CCSD(T)": 11.11}, {"member": "e⁻ + SnCl3(NMe2) → SnCl2(NMe2)⁺ (rearranged) + Cl + 2 e⁻", "note": "SnCl2(NMe2)⁺ has 1 new Cl–N contact at a bonding distance (1.75 Å). So this value isn't comparable with an intact ion's. In ωB97M-V the form found of SnCl2(NMe2)⁺ lies 1.09 eV above SnCl2 and NMe2⁺ (rearranged), so it's at best metastable, and a loose complex of those would be lower.", "ωB97M-V": 11.17, "PBE0-D3(BJ)": 11.14, "r²SCAN-D4": 11.23, "B2GP-PLYP-D3(BJ)": 11.05, "CCSD(T)": 11.21}], "agreement": {"margin": 0.05, "all methods": {"on_each_member's_sign": {"agree": 9, "disagree": 0}, "on_each_pair's_order": {"agree": 27, "disagree": 3, "too_close_to_tell": 6}}, "PBE0-D3(BJ) against ωB97M-V": {"on_each_member's_sign": {"agree": 9, "disagree": 0}, "on_each_pair's_order": {"agree": 30, "disagree": 0, "too_close_to_tell": 6}, "mean_difference": -0.05, "mean_absolute_difference_as_percent_of_the_mean_size": 0.4, "mean_absolute_difference_in_changes_between_members_as_percent_of_their_mean_size": 7.0}, "r²SCAN-D4 against ωB97M-V": {"on_each_member's_sign": {"agree": 9, "disagree": 0}, "on_each_pair's_order": {"agree": 29, "disagree": 0, "too_close_to_tell": 7}, "mean_difference": -0.0144, "mean_absolute_difference_as_percent_of_the_mean_size": 0.3, "mean_absolute_difference_in_changes_between_members_as_percent_of_their_mean_size": 12.3}, "B2GP-PLYP-D3(BJ) against ωB97M-V": {"on_each_member's_sign": {"agree": 9, "disagree": 0}, "on_each_pair's_order": {"agree": 28, "disagree": 1, "too_close_to_tell": 7}, "mean_difference": -0.0744, "mean_absolute_difference_as_percent_of_the_mean_size": 0.8, "mean_absolute_difference_in_changes_between_members_as_percent_of_their_mean_size": 21.2}, "CCSD(T) against ωB97M-V": {"on_each_member's_sign": {"agree": 9, "disagree": 0}, "on_each_pair's_order": {"agree": 30, "disagree": 0, "too_close_to_tell": 6}, "mean_difference": -0.0122, "mean_absolute_difference_as_percent_of_the_mean_size": 0.5, "mean_absolute_difference_in_changes_between_members_as_percent_of_their_mean_size": 20.0}}}, {"quantity": "the threshold at 0 K of dissociative attachment, with the electron on what remains, in eV", "methods_and_checks": ["A threshold is the least energy that an electron has to bring for the parts at rest, with no barrier or resonance calculated, and a negative one means that the step gives out energy. Single points in PySCF, in a triple-zeta basis with diffuse functions (quadruple zeta for CCSD(T)), on ωB97X-D3(BJ) structures, with a shared spin–orbit shift and, unless the value is vertical, zero-point energy. A member may never have been made. Each ion has the lowest form that any start reached. Other isomers weren't searched for, and may lie lower. Thresholds of attachment aren't checked against measurements."], "members": [{"member": "e⁻ + TiCl3(NMe2) → TiCl2(NMe2)⁻ + Cl", "note": "ωB97M-V is 0.55 eV from CCSD(T) for this value, so the main value is unsure. CCSD(T) is unsure, since its triples move it by 0.89 eV for this value.", "ωB97M-V": 2.68, "PBE0-D3(BJ)": 2.92, "r²SCAN-D4": 3.39, "B2GP-PLYP-D3(BJ)": 3.26, "CCSD(T)": 3.23}, {"member": "e⁻ + ZrCl3(NMe2) → ZrCl2(NMe2)⁻ + Cl", "ωB97M-V": 4.17, "PBE0-D3(BJ)": 4.29, "r²SCAN-D4": 4.4, "B2GP-PLYP-D3(BJ)": 4.26, "CCSD(T)": 4.09}, {"member": "e⁻ + HfCl3(NMe2) → HfCl2(NMe2)⁻ + Cl", "ωB97M-V": 4.47, "PBE0-D3(BJ)": 4.52, "r²SCAN-D4": 4.65, "B2GP-PLYP-D3(BJ)": 4.49, "CCSD(T)": 4.3}, {"member": "e⁻ + VCl3(NMe2) → VCl2(NMe2)⁻ + Cl", "note": "ωB97M-V is 0.49 eV from CCSD(T) for this value, so the main value is unsure. CCSD(T) is unsure, since its triples move it by 0.98 eV for this value. Its own record has more doubts.", "ωB97M-V": 1.29, "PBE0-D3(BJ)": 1.59, "r²SCAN-D4": 2.18, "B2GP-PLYP-D3(BJ)": 1.08, "CCSD(T)": 1.78}, {"member": "e⁻ + TaCl3(NMe2) → TaCl2(NMe2)⁻ + Cl", "note": "The methods disagree on the spin of TaCl2(NMe2)⁻: the quartet is lower in PBE0-D3(BJ) and r²SCAN-D4, by up to 0.09 eV. The relaxed TaCl2(NMe2)⁻ is taken as the doublet in every method.", "ωB97M-V": 3.73, "PBE0-D3(BJ)": 3.86, "r²SCAN-D4": 3.92, "B2GP-PLYP-D3(BJ)": 3.78, "CCSD(T)": 3.57}, {"member": "e⁻ + MoCl3(NMe2) → MoCl2(NMe2)⁻ + Cl", "ωB97M-V": 1.98, "PBE0-D3(BJ)": 2.16, "r²SCAN-D4": 2.41, "B2GP-PLYP-D3(BJ)": 2.31, "CCSD(T)": 2.09}, {"member": "e⁻ + SiCl3(NMe2) → SiCl2(NMe2)⁻ + Cl", "ωB97M-V": 2.42, "PBE0-D3(BJ)": 2.47, "r²SCAN-D4": 2.53, "B2GP-PLYP-D3(BJ)": 2.46, "CCSD(T)": 2.44}, {"member": "e⁻ + GeCl3(NMe2) → GeCl2(NMe2)⁻ + Cl", "ωB97M-V": 0.68, "PBE0-D3(BJ)": 0.79, "r²SCAN-D4": 0.77, "B2GP-PLYP-D3(BJ)": 0.76, "CCSD(T)": 0.77}, {"member": "e⁻ + SnCl3(NMe2) → SnCl2(NMe2)⁻ + Cl", "ωB97M-V": 0.16, "PBE0-D3(BJ)": 0.21, "r²SCAN-D4": 0.2, "B2GP-PLYP-D3(BJ)": 0.1, "CCSD(T)": 0.16}], "agreement": {"margin": 0.05, "all methods": {"on_each_member's_sign": {"agree": 9, "disagree": 0}, "on_each_pair's_order": {"agree": 36, "disagree": 0}}, "PBE0-D3(BJ) against ωB97M-V": {"on_each_member's_sign": {"agree": 9, "disagree": 0}, "on_each_pair's_order": {"agree": 36, "disagree": 0}, "mean_difference": 0.137, "mean_absolute_difference_as_percent_of_the_mean_size": 5.7, "mean_absolute_difference_in_changes_between_members_as_percent_of_their_mean_size": 5.6}, "r²SCAN-D4 against ωB97M-V": {"on_each_member's_sign": {"agree": 9, "disagree": 0}, "on_each_pair's_order": {"agree": 36, "disagree": 0}, "mean_difference": 0.319, "mean_absolute_difference_as_percent_of_the_mean_size": 13.3, "mean_absolute_difference_in_changes_between_members_as_percent_of_their_mean_size": 17.9}, "B2GP-PLYP-D3(BJ) against ωB97M-V": {"on_each_member's_sign": {"agree": 9, "disagree": 0}, "on_each_pair's_order": {"agree": 36, "disagree": 0}, "mean_difference": 0.102, "mean_absolute_difference_as_percent_of_the_mean_size": 6.8, "mean_absolute_difference_in_changes_between_members_as_percent_of_their_mean_size": 13.5}, "CCSD(T) against ωB97M-V": {"on_each_member's_sign": {"agree": 9, "disagree": 0}, "on_each_pair's_order": {"agree": 36, "disagree": 0}, "mean_difference": 0.0944, "mean_absolute_difference_as_percent_of_the_mean_size": 7.7, "mean_absolute_difference_in_changes_between_members_as_percent_of_their_mean_size": 15.9}}}]}